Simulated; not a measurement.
{"formula": "MnFeP", "space_group": "Pnma", "property": "magnetic moments under pressure", "method": {"name": "r²SCAN, from cells of slightly less and more volume with the shape and atoms relaxed, at 0 K", "program": "dft", "known_error": "In our tests of r²SCAN on three strongly magnetic metals, the net moment's fall with pressure was within 12% of the measured one in two of them, but three times too small in YFe₂, and in 29 crystals whose d ln m/d ln V was 1 or more, another meta-GGA found no magnetic order in half, and typically differed by a factor of two in the rest."}, "notes": ["r²SCAN can give V, Cr or Mn moments that are too large, or that the real metal lacks, and may then make it far too soft. In one test, on ten metals in which a third or more of the atoms were of those elements and had at least 1 μB, three bulk moduli were 24 to 43% below the measured ones, and the rest within 18%.", "The remaining notes are on the crystal's structure and ground state.", "A real form can lie above another if it is made at high pressure or temperature. DFT can also misrank two forms, as r²SCAN puts rutile above anatase, and hcp Co above bcc.", "r²SCAN puts the magnetic metals Cr, Fe and Co too low in energy beside many of their compounds, so one that has been made can seem unstable, most of all where that element is among its competing phases.", "r²SCAN can give a metal moments that are too large, or that the real one lacks, and can choose the wrong order.", "r²SCAN's large moments on Mn made several metals' volumes over 5% too large in our tests."], "values": {"log_moment_slope_with_log_volume": 0.22, "hydrostatic_bulk_modulus_GPa": 181}, "structure": {"cell": {"a": 5.876, "b": 3.57, "c": 6.626}, "sites": [["Mn", "4c", 0.0189, 0.25, 0.1769], ["Fe", "4c", 0.1553, 0.25, 0.5627], ["P", "4c", 0.2819, 0.25, 0.8754]], "relaxed_in": "r²SCAN", "starting_structure": "a calculated one from the Materials Project"}, "ground_state": {"method": "r²SCAN", "program": "dft", "energy_above_hull_meV_per_atom": 36, "magnetic_order": "ferromagnetic"}, "notes_on_the_results": {"notes": ["With 2% less and more volume (steps of 0.02 in ln V), and the shape and atoms relaxed, in the same magnetic order, the pressure changes by +3.78 and −3.44 GPa, which is a bulk modulus of 181 GPa. Each 1% of volume changes a by 0.49%, b by 0.34% and c by 0.17%.", "The integral of the spin density's size, which is 1.49 μB per atom, changes by −0.54% when squeezed and by +0.34% when stretched, so d ln m/d ln V is 0.22. The net moment changes by −0.018 and +0.010 μB per formula unit.", "The remaining notes are on the crystal's structure and ground state.", "The crystal lies 36 meV per atom above another structure of this formula, one built by analogy with a form of MnNiP, in space group P-62m."]}, "run_times": {"this_property": ["r²SCAN relaxation in a fixed cell, 6 runs (12 atoms, 600 k-points, spin-polarised): from 71 s (2 steps) to 3.5 min (4 steps) on 16 vCPUs (AMD EPYC), summing to 12 min."]}}